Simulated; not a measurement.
{"formula": "Mg3ZnTe4", "space_group": "P-43m", "property": "point defect", "of": {"defect": "Te vacancy"}, "method": {"name": "r²SCAN+rVV10 supercell at one k-point, searched from several starting structures in PBEsol, corrected for its size, and set against HSE06's band edges", "program": "VASP 6.6.1, with our DFT code for the band edges and the permittivity, and pydefect 0.10.1 for the correction", "known_error": "Seven anion vacancies' levels were 0.6 eV from measured ones on average; formation energies were 0.5 eV off for Schottky and Frenkel pairs, nearly all in halides, and a like calculation of neutral oxygen vacancies was 0.8 eV off."}, "notes": ["Charges from +2 to −2 were calculated, in a supercell of 48 atoms whose images lie 11.0 Å apart. There, at one k-point, VASP relaxed 13 defect structures with PBEsol, and then, with r²SCAN+rVV10, the best at each charge that the defect held. A relaxation stops, often at its first step in the second functional, once it is predicted to gain under 4 meV more in the first or 8 meV in the second, and that gain is counted. One that runs out of steps may have up to 50 meV left. The size correction (after Kumagai and Oba) uses a static permittivity of 8.0.", "The remaining notes are on the crystal's structure and ground state.", "The gap in r²SCAN+rVV10 is typically 20 to 30% too narrow, by our tests.", "With spin–orbit coupling a gap in r²SCAN+rVV10 is usually too narrow, so it needn't be nearer the real one than the gap without."], "caution": "Some of these results are doubtful; see the notes after them.", "values": {"host_band_gap_eV": 2.82, "stable_charges": [2, 0, -1, -2], "transition_levels": [{"charges": "+2/0", "above_valence_band_eV": 1.38, "below_conduction_band_eV": 1.44}, {"charges": "0/-1", "above_valence_band_eV": 2.39, "below_conduction_band_eV": 0.43}, {"charges": "-1/-2", "above_valence_band_eV": 2.63, "below_conduction_band_eV": 0.19}], "formation_energy_with_fermi_level_at_valence_band_top_eV": {"+2": -0.02, "+1": 1.46, "0": 2.74, "-1": 5.13, "-2": 7.77}, "formation_energy_with_fermi_level_in_mid_gap_eV": 2.74, "growth_for_these_energies": {"favours_the_defect": "most", "chemical_potentials_from_elements_at_0_K_eV": {"Te": -1.07}, "in_equilibrium_with": ["the phases into which the crystal would decompose, in its place", "elemental Zn", "solid MgTe from the Materials Project"]}, "opposite_growth": {"chemical_potentials_from_elements_at_0_K_eV": {"Te": -0.09}, "in_equilibrium_with": ["the phases into which the crystal would decompose, in its place", "solid ZnTe from the Materials Project", "solid MgTe₂ from the Materials Project"], "adds_to_formation_energy_eV": 0.98}, "unpaired_electrons": {"+2": 0, "0": 0, "-1": 1, "-2": 0}, "capture_of_a_carrier": {"charge_before": 1, "captures": "hole", "zero_phonon_line_eV": 1.49, "relaxation_energy_eV": 1.13, "mean_phonon_energy_meV": 18, "huang_rhys_factor": 63.7, "classical_barrier_to_nonradiative_capture_eV": 0.03, "emission_peak_if_radiative_eV": null, "emission_width_at_300_K_eV": null}}, "structure": {"cell": {"a": 6.351}, "sites": [["Mg", "3c", 0, 0.5, 0.5], ["Zn", "1a", 0, 0, 0], ["Te", "4e", 0.242, 0.242, 0.242]], "relaxed_in": "r²SCAN+rVV10", "starting_structure": "a calculated one from the Alexandria database"}, "ground_state": {"method": "r²SCAN+rVV10", "program": "our DFT code", "energy_above_hull_meV_per_atom": 15, "magnetic_order": "none"}, "notes_on_the_results": {"notes": ["Aligned by the mean electrostatic potential, HSE06's valence-band top lies 0.27 eV below r²SCAN+rVV10's, and its conduction-band bottom 0.15 eV above r²SCAN+rVV10's, whose gap is 2.40 eV with the supercell's settings. These values leave out spin–orbit coupling, which narrows the ground state's gap by 0.26 eV. Unless it is said below, a deep level stays put while those edges move, so its depth changes by that edge's shift.", "The level (+2/0) takes more than one electron at once (negative U), and there the charge +1 lies 0.10 eV higher.", "At a charge of +2, its nearest Zn (at first 2.66 Å away) moves about 0.7 Å outwards, and its 3 nearest Mg (at first 2.78 Å away) move about 0.65 Å outwards. At a charge of 0, its nearest Zn (at first 2.66 Å away) moves about 0.65 Å outwards, and its 3 nearest Mg (at first 2.78 Å away) move about 0.55 Å inwards. At a charge of −1, with one unpaired electron and 31% of the atoms' spin on one Zn, its nearest Zn (at first 2.66 Å away) moves about 0.7 Å inwards, and its 3 nearest Mg (at first 2.78 Å away) move by 0.5 to 0.7 Å inwards. At a charge of −2, one Zn atom nearby moves 1.0 Å, and then has 1 Mg at 2.70 Å and 2 Te at 2.87 Å.", "These energies put the crystal 15 meV per atom above its competing phases, which is within the functional's error, so the chemical potentials are those at which those phases coexist.", "At a charge of +1 the defect can capture a hole from the valence-band top, which frees 1.49 eV. The atoms then move, by 7.7 amu^½ Å in mass-weighted distance, and give 1.13 eV to phonons, so the emission peaks at 0.36 eV. Of that relaxation, 0.12 eV is the correction for the cell's size, mostly for the ions' polarisation beyond it. The motion and its forces are only those within the cell. By the forces that set off that motion, the phonons' mean energy is 18 meV, and so the Huang–Rhys factor is 64. That makes the band 0.33 eV wide at half its height in the cold, and 0.58 eV at 300 K. The two states' parabolas cross 0.03 eV up, which is the classical barrier to capture without light. Any error in HSE06's gap passes into these energies. This capture is at the level (+2/+1), 1.49 eV above the valence-band top and 1.34 eV below the conduction-band bottom. That isn't among the levels above, since the state at a charge of +1 misses being stable by 0.10 eV where it comes nearest. In that state, with one unpaired electron and 48% of the atoms' spin on three Mg and two Te, its nearest Zn (at first 2.66 Å away) moves about 0.7 Å outwards, and its 3 nearest Mg (at first 2.78 Å away) move by up to 0.1 Å outwards and 0.2 Å inwards. Stiff modes rule the phonons' mean energy, so the Huang–Rhys factor is a lower bound. By these energies so much of what the capture frees goes to phonons that it would hardly give light, so its peak and width are only for information. In our tests in GaN, this method's emission peaks were 0.15 to 0.9 eV too low.", "So near the conduction-band bottom, and at so high a charge, (−1/−2) may not lie in the gap at all, given the error of the correction for the cell's size.", "With the Fermi level less than 0.01 eV above the valence-band top its energy is below zero, so it would form until it had pushed the Fermi level back.", "Only the nearest neighbours are listed, so longer bonds may be left out. HSE06 often makes so wide a gap too narrow, by a few tenths of an eV or, in the widest, by over 2 eV, so levels may lie further from one edge or both than is given, and one just inside the true gap may be missed. The edges' error also passes into the formation energies of charged states, and of those with a shallow or localised carrier."]}, "run_times": {"this_property": ["Our DFT code, r²SCAN single point, 2 runs (8 atoms): 4 s (32 k-points) and 30 s (256 k-points) on 4 vCPUs (Intel Xeon).", "Our DFT code, r²SCAN single point with band energies, 3 runs (8 atoms): from 7 s (32 k-points, bands at 4 k-points) to 11 s (32 k-points, bands at 19 k-points) on 4 vCPUs (Intel Xeon), summing to 25 s.", "Our DFT code, HSE06 single point (8 atoms, 32 k-points): 23 s on 16 vCPUs (Intel Xeon).", "Our DFT code, r²SCAN DFPT Γ-point phonons, permittivity and Born charges with their ground state (8 atoms, 54 k-points, 96-point k-mesh for the field's response in a reduced basis): 14 min on 4 vCPUs (Intel Xeon).", "pydefect, finite-size charge corrections, 16 runs: 2 s each on 4 vCPUs, summing to 32 s.", "Its runs, timed or not, include those on the perfect crystal, and any on an element, but not those behind its hull of competing phases."]}}